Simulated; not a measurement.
{"formula": "TaPd3", "space_group": "I4/mmm", "property": "relaxed structure and ground state", "method": {"name": "vdW-DF3-opt2", "program": "VASP 6.6.1", "in_general": "The crystal is relaxed with density functional theory in VASP, a plane-wave PAW code, using vdW-DF3-opt2, a nonlocal van der Waals functional, with spin. DFT starts from a learned potential's guess (PET-MAD or PET-OMat) where that lies near the starting structure, and from the starting structure too where the guess goes far. A few collinear magnetic orders are tried wherever a moment survives, and the relaxation keeps the starting symmetry unless such an order lowers it. All this is at 0 K, for perfectly ordered crystals, without zero-point energy, spin–orbit coupling or a Hubbard U. VASP gives the energies, forces and stresses, and our own optimiser moves the atoms and the cell, with the stress corrected for the finite cutoff."}, "structure": {"cell": {"a": 3.899, "c": 8.002}, "sites": [["Ta", "2a", 0, 0, 0], ["Pd", "2b", 0, 0, 0.5], ["Pd", "4d", 0, 0.5, 0.25]], "relaxed_in": "vdW-DF3-opt2", "starting_structure": "a measured one from the Crystallography Open Database", "before_relaxation": {"space_group": "I4/mmm", "cell": {"a": 3.88, "c": 7.978}, "sites": [["Ta", "2a", 0, 0, 0], ["Pd", "2b", 0, 0, 0.5], ["Pd", "4d", 0, 0.5, 0.25]]}}, "values": {"volume_Å3_per_atom": 15.2, "density_g_per_cm3": 13.66, "formation_energy_eV_per_atom": -0.505, "band_gap_eV": 0.0, "magnetic_order": "none"}, "measured": ["Measured at an unlisted temperature: a = 3.880 Å and c = 7.978 Å (Transactions of the Metallurgical Society of AIME 227, 1028, 1963; COD 1523443). The relaxed volume is 1.3% larger."], "notes_on_the_results": {"notes": ["Relaxed TaPd₃: space group I4/mmm, 4 atoms in the primitive cell, 15.20 Å³ per atom, 13.66 g/cm³", "Neighbours: Ta has 12 Pd (4 at 2.76 and 8 at 2.79 Å) [cuboctahedron]. Pd1 has 4 Ta at 2.76 Å and 8 Pd at 2.79 Å [cuboctahedron]. Pd2 has 8 Pd (4 at 2.76 and 4 at 2.79 Å) and 4 Ta at 2.79 Å [cuboctahedron]. The shortest Ta–Ta distance is 3.90 Å.", "Formation energy: −0.505 eV per atom, from bcc Ta (space group Im-3m) and fcc Pd (space group Fm-3m, ferromagnetic in vdW-DF3-opt2, unlike the real metal).", "Magnetism: no moments. No lower state came from starting with parallel spins.", "Band gap (vdW-DF3-opt2): none, so it is a metal. The density of states at the Fermi level, averaged over about 0.1 eV, is 0.36 per eV per atom."]}, "run_times": {"this_calculation": ["VASP, vdW-DF3-opt2 single point, 3 runs (4 atoms, light settings): from 19 s (75 k-points, spin-polarised) to 33 s (400 k-points, spin-polarised) on 16 vCPUs, summing to 72 s.", "The learned potential PET-OMat, finite-difference Hessian to precondition DFT's relaxation, 2 runs (4 atoms): 9 to 11 s each on 4 vCPUs (AMD EPYC).", "VASP, vdW-DF3-opt2 relaxation, 2 runs (4 atoms, 3 steps): 68 s (400 k-points) and 3.1 min (2,025 k-points) on 16 vCPUs.", "VASP, vdW-DF3-opt2 single point with band energies (4 atoms, 800 k-points, bands at 199 k-points): 58 s on 16 vCPUs (AMD EPYC).", "Together these used 1.7 vCPU-hours."]}}